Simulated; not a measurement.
{"formula": "KMgF3", "space_group": "Pm-3m", "property": "point defect", "of": {"defect": "interstitial Mg"}, "method": {"name": "r²SCAN supercell at one k-point, searched from several starting structures in PBEsol, corrected for its size, and set against HSE06's band edges", "program": "VASP 6.6.1, with our DFT code for the band edges and the permittivity, and pydefect 0.10.1 for the correction"}, "notes": ["Charges from +2 to 0 were calculated, in a supercell of 60 atoms whose images lie 9.8 Å apart. There, at one mean-value k-point, away from Γ, VASP relaxed seven defect structures with PBEsol, and then, with r²SCAN, the best at each charge that the defect held. A relaxation stops, often at its first step in the second functional, once it is predicted to gain under 4 meV more in the first or 8 meV in the second, and that gain is counted. One that runs out of steps may have up to 50 meV left. The size correction (after Kumagai and Oba) uses a static permittivity of 6.2.", "The remaining notes are on the crystal's structure and ground state.", "The gap of a halide in r²SCAN is typically 25 to 35% too narrow, by our tests."], "caution": "Some of these results are doubtful; see the notes after them.", "values": {"host_band_gap_eV": 9.61, "stable_charges": [2, 1, 0], "further_charges_may_be_stable": true, "transition_levels": [{"charges": "+2/+1", "above_valence_band_eV": 7.32, "below_conduction_band_eV": 2.28}, {"charges": "+1/0", "above_valence_band_eV": 8.65, "below_conduction_band_eV": 0.96}], "formation_energy_with_fermi_level_at_valence_band_top_eV": {"+2": -8.54, "+1": -1.22, "0": 7.43}, "formation_energy_with_fermi_level_in_mid_gap_eV": 1.07, "growth_for_these_energies": {"favours_the_defect": "most", "chemical_potentials_from_elements_at_0_K_eV": {"Mg": 0.0}, "in_equilibrium_with": ["elemental Mg"]}, "opposite_growth": {"chemical_potentials_from_elements_at_0_K_eV": {"Mg": -9.81}, "in_equilibrium_with": ["F₂ gas at 1000 K and 1 bar", "solid K₃Mg₂F₇ (structure by analogy)"], "adds_to_formation_energy_eV": 9.81}, "unpaired_electrons": {"+2": 0, "+1": 1, "0": 0}, "capture_of_a_carrier": {"charge_before": 1, "captures": "hole", "zero_phonon_line_eV": 7.32, "relaxation_energy_eV": 1.77, "mean_phonon_energy_meV": 42, "huang_rhys_factor": 41.9, "classical_barrier_to_nonradiative_capture_eV": 4.36, "emission_peak_if_radiative_eV": 5.55, "emission_width_at_300_K_eV": 0.78}}, "structure": {"cell": {"a": 3.981}, "sites": [["K", "1a", 0, 0, 0], ["Mg", "1b", 0.5, 0.5, 0.5], ["F", "3c", 0, 0.5, 0.5]], "relaxed_in": "r²SCAN", "starting_structure": "a measured one from the Crystallography Open Database"}, "ground_state": {"method": "r²SCAN", "program": "our DFT code", "energy_above_hull_meV_per_atom": 0, "magnetic_order": "none"}, "notes_on_the_results": {"notes": ["Aligned by the mean electrostatic potential, HSE06's valence-band top lies 1.09 eV below r²SCAN's, and its conduction-band bottom 0.22 eV above r²SCAN's, whose gap is 8.30 eV with the supercell's settings. Unless it is said below, a deep level stays put while those edges move, so its depth changes by that edge's shift.", "At a charge of +2, it has 4 F at 1.86 Å. At a charge of +1, with one unpaired electron and 71% of the atoms' spin on one K and one Mg, it has 4 F at 1.97 Å, and one K atom has moved 1.0 Å away from it. At a charge of 0, it has 4 F at 2.25 Å and 2 K at 2.69 Å, and 2 K atoms have moved 0.7 Å away from it.", "At a charge of +1 the defect can capture a hole from the valence-band top, which frees 7.32 eV. The atoms then move, by 4.2 amu^½ Å in mass-weighted distance, and give 1.77 eV to phonons, so the emission peaks at 5.55 eV. Of that relaxation, 0.58 eV is the correction for the cell's size, mostly for the ions' polarisation beyond it. The motion and its forces are only those within the cell. By the forces that set off that motion, the phonons' mean energy is 42 meV, and so the Huang–Rhys factor is 42. That makes the band 0.64 eV wide at half its height in the cold, and 0.78 eV at 300 K. The two states' parabolas cross 4.4 eV up, which is the classical barrier to capture without light. Any error in HSE06's gap passes into these energies. Stiff modes rule the phonons' mean energy, so the Huang–Rhys factor is a lower bound. The hole is taken from its band's edge, though by this method it first traps itself in this crystal, by 1.33 eV, which would lower the zero-phonon line by as much. In our tests in GaN, this method's emission peaks were 0.15 to 0.9 eV too low.", "No run was made at a negative charge, since the search stops where PBEsol shows no level of the defect's own for more electrons, so such a state isn't ruled out.", "F₂ is taken as no richer than at 1000 K and 1 bar, and all else is at 0 K. With the Fermi level less than 4.27 eV above the valence-band top its energy is below zero, so it would form until it had pushed the Fermi level back.", "The size correction reaches 1.9 eV, so the energy at a charge of +2 is less sure. Only its likeliest places were calculated, so a lower one may have been missed. Only the nearest neighbours are listed, so longer bonds may be left out. HSE06 often makes so wide a gap too narrow, by a few tenths of an eV or, in the widest, by over 2 eV, so levels may lie further from one edge or both than is given, and one just inside the true gap may be missed. The edges' error also passes into the formation energies of charged states, and of those with a shallow or localised carrier."], "on_the_method": {"known_error": "This sort of defect wasn't checked systematically, but donors' levels deeper than 0.1 eV were 0.4 eV from measured ones on average, and anion vacancies' 0.6 eV; formation energies were 0.5 eV off for Schottky and Frenkel pairs, nearly all in halides, and a like calculation of neutral oxygen vacancies was 0.8 eV off."}}, "run_times": {"this_property": ["Our DFT code, r²SCAN single point (5 atoms, 128 k-points): 5 s on 4 vCPUs (AMD EPYC).", "Our DFT code, HSE06 single point with band energies (5 atoms, 5×5×5 k-mesh, bands at 1 k-point): 14 s on 16 vCPUs (AMD EPYC).", "Our DFT code, r²SCAN single point with band energies (5 atoms, 250 k-points, bands at 4 k-points): 5 s on 4 vCPUs (AMD EPYC).", "Our DFT code, r²SCAN DFPT Γ-point phonons, permittivity and Born charges with their ground state (5 atoms, 128 k-points, further k-points of its own for the field's response): 13 s on 4 vCPUs (AMD EPYC).", "pydefect, finite-size charge corrections, 9 runs: 2 to 3 s each on 4 vCPUs (AMD EPYC), summing to 21 s.", "Its runs, timed or not, include those on the perfect crystal, and any on an element, but not those behind its hull of competing phases."]}}